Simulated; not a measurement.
{"formula": "CrMnB2", "space_group": "Amm2", "property": "magnetocrystalline anisotropy and orbital moments", "method": {"name": "r²SCAN with spin–orbit coupling, in the projected form, by second variation, summed by tetrahedra", "program": "dft", "known_error": "On 20 ferromagnetic metals in our tests, given their measured structures and orders, it had the measured easy direction for 16 and the anisotropy constant within a factor of two for 10, but another order can reverse its sign. r²SCAN has no unique form for spins that can tilt. On 60 random magnets with small cells, in the DFT code but with smearing, older PAW data and coarser k-meshes, the spin–orbit part in its multicollinear form, which we trust less, differed from the projected form's by a median of 21%, and had the other sign for 6. In the projected form, second variation came within 10% of self-consistent runs for 56 of the 58 of those that had both."}, "notes": ["In the calculated order, spins are opposed in all of the Mn–Mn pairs at 2.91 Å and in none at 2.98 Å. The real crystal's pattern can be another.", "The anisotropy is for 0 K, and includes the dipolar energy. We haven't tested the orbital moments against measurements.", "An element's sites are numbered as they come in the structure.", "The remaining notes are on the crystal's structure and ground state.", "r²SCAN puts the magnetic metals Cr, Fe and Co too low in energy beside many of their compounds, so one that has been made can seem unstable, most of all where that element is among its competing phases.", "r²SCAN can give a metal moments that are too large, or that the real one lacks, and can choose the wrong order."], "values": {"anisotropy_constant_MJ_per_m3": 0.34, "anisotropy_energy_meV_per_magnetic_atom": 0.072, "easy_axis": "a", "direction_is_clear_of_the_k_point_error": true, "orbital_moments_μB": {"spins along a": {"Mn": 0.015}, "spins along [0 1 −0.13]": {"Mn": 0.012}}}, "structure": {"cell": {"a": 2.908, "b": 2.979, "c": 7.732}, "sites": [["Cr", "2a", 0, 0, 0], ["Mn", "2b", 0.5, 0, 0.2867], ["B", "2a", 0, 0, 0.7091], ["B", "2b", 0.5, 0, 0.5757]], "relaxed_in": "r²SCAN", "starting_structure": "a calculated one from the Materials Project"}, "ground_state": {"method": "r²SCAN", "program": "dft", "energy_above_hull_meV_per_atom": 11, "magnetic_order": "antiferromagnetic"}, "notes_on_the_results": {"notes": ["Spin–orbit coupling is added to the collinear state by second variation. In r²SCAN the spin moments within atomic spheres are Mn ±2.36, B2 ±0.05 μB.", "The easiest direction is a. Spins along [0 1 −0.13] cost 0.072 meV per magnetic atom more, and along [0 0.88 1], the hardest, 0.072. The barrier between the first two is K = 0.344 MJ/m³, to within about 0.012 from the k-points and how they are summed. The order has less symmetry than the crystal, and these directions are for one of its domains.", "In meV per magnetic atom, the energy along [0 1 −0.13] less that along a is made of +0.142 from spin–orbit coupling in second variation with smearing, +0.000 from removing the smearing and −0.070 from the dipolar fields between the atoms (without a sample's shape). Half the change in each element's spin–orbit energy is Cr +0.059, Mn +0.082, B +0.000. That splits what two elements cause together equally between them, and would add up to the first part if second order were exact.", "Orbital moments are means over a site's atoms, projected on orthogonalised (Löwdin) atomic orbitals, in second variation, and positive where parallel to the atom's spin.", "The dipolar part is summed over the spin density of the run without spin–orbit coupling. It leaves out each atom's field on itself, taking an atom to be all the points that lie nearest to it. With touching spheres as the atoms, it would be −0.066 meV per magnetic atom, in place of −0.070.", "In its projected form, r²SCAN sees the spin density only along the direction that is being tested, so a tilt of the spins away from that direction has no exchange field.", "The finest k-mesh has 2,560 points. The directions' energies are summed on it by tetrahedra, which have no smearing but converge more slowly with the k-mesh. The density, the spin and orbital moments and the elements' shares have a Gaussian smearing of 0.1 eV. The PAW data and the cutoff, of 528 eV, are the defaults of the DFT code."]}, "run_times": {"this_property": ["r²SCAN single point (16 atoms, 320 k-points, spin-polarised): 30 s on 8 vCPUs (Intel Xeon).", "NumPy and SciPy, dipolar sum over the spin density: 4 s on 8 vCPUs (Intel Xeon).", "r²SCAN single point with force-theorem magnetic anisotropy, continued from the converged state (16 atoms, 320 k-points, 2,560-point k-mesh for the non-self-consistent bands, spin-polarised): 16 min on 8 vCPUs (Intel Xeon).", "Together these used 2.1 vCPU-hours."]}}